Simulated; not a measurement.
{"formula": "Ba6AuP3", "space_group": "P2_1/m", "property": "Bader charges", "method": {"name": "r²SCAN+rVV10, with Bader's analysis of the density", "program": "our DFT code", "known_error": "In our tests on over 100 crystals, our DFT code's and VASP's mean charges of an element differed by 0.01 e in the median, and by about 0.3 e at most, in perchlorates, where our DFT code's match a calculation with all the electrons."}, "notes": ["Sites are numbered by element in the order of the structure's list, and are given only where an element's atoms differ by 0.05 e or more.", "A Bader charge is not an oxidation state: in a salt it's usually smaller, and in an alloy it also counts how the atoms share the space.", "Our own script averages the atoms' charges, and gives any maximum of the density on a bond between two like atoms of a non-metal or metalloid to those atoms.", "The values leave out spin–orbit coupling."], "caution": "The crystal's structure or ground state is in some doubt; see the notes after the results.", "values": {"mean_charges_e": {"Ba": 1.22, "Au": -1.56, "P": -1.92}, "charges_of_unlike_sites_e": {"Ba1": 1.24, "Ba2": 1.28, "Ba3": 1.12, "Ba4": 1.24, "Ba5": 1.19, "Ba6": 1.24}, "mean_basin_volumes_Å3": {"Ba": 33.2, "Au": 47.4, "P": 46.4}}, "structure": {"cell": {"a": 12.753, "b": 4.726, "c": 13.513, "beta": 108.76}, "sites": [["Ba", "2e", 0.0275, 0.25, 0.391], ["Ba", "2e", 0.0961, 0.25, 0.9371], ["Ba", "2e", 0.3793, 0.25, 0.5475], ["Ba", "2e", 0.5835, 0.25, 0.9127], ["Ba", "2e", 0.6874, 0.25, 0.2439], ["Ba", "2e", 0.7604, 0.25, 0.7163], ["Au", "2e", 0.4452, 0.25, 0.3148], ["P", "2e", 0.0694, 0.25, 0.1703], ["P", "2e", 0.3375, 0.25, 0.9156], ["P", "2e", 0.8173, 0.25, 0.4918]], "relaxed_in": "r²SCAN+rVV10", "starting_structure": "a calculated one from the Alexandria database"}, "ground_state": {"method": "r²SCAN+rVV10", "program": "our DFT code", "energy_above_hull_meV_per_atom": 71, "magnetic_order": "none"}, "notes_on_the_results": {"notes": ["The remaining notes are on the crystal's structure and ground state.", "In r²SCAN+rVV10, a gap as narrow as this crystal's is often half the real one, or less."]}, "run_times": {"this_property": ["Our DFT code, r²SCAN+rVV10 single point with Bader charges (20 atoms, 56 k-points): 27 s on 16 vCPUs (AMD EPYC)."]}}